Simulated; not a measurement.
{"reaction": "AsCl2(OtBu) → AsCl2 + OtBu", "what": "Loss of OtBu from (tert-butoxy)dichloroarsine as a radical, in the gas", "ligands": {"OtBu": "tert-butoxo"}, "about": "Each species is calculated as one uncharged molecule in vacuum, in its lowest form found, whatever its form in a real solid, liquid or vapour. Molecules are chosen to fill series, and some have never been made.", "series": ["Loss of OtBu from MCl2(OtBu) as a radical, in the gas", "Loss of X from AsCl2X as a radical, in the gas", "Loss of OtBu from As(OtBu)Z2 as a radical, in the gas"], "method": {"program": "The DFT code, in Gaussian basis sets, with all electrons and scalar relativity (X2C).", "structures": "Shapes, conformers and spins were searched with the learned potential OrbMol-v2. The lowest few of each spin were then relaxed in PBE0-D3(BJ), which also gave the harmonic vibrations. That used x2c-TZVPPall on C and H, and the energies' basis on other atoms.", "energies": "Single points on those structures, each with a search for lower electronic states, in x2c-TZVPPall (quadruple zeta from K on) with added diffuse functions, and with no counterpoise correction. Open shells are unrestricted, and so is a singlet where that lowers it. Each species has the spin that is lowest in ωB97M-V, which is the main method. ωB97M(2) is a double hybrid.", "CCSD(T)": "On restricted Hartree–Fock orbitals, in x2c-TZVPPall, plus MP2's change on going to x2c-QZVPPall with added diffuse functions. Hf to Hg instead have cc-pwCVTZ-PP and cc-pwCVQZ-PP, with core potentials. The valence is correlated, with any shells just under it, and the rest is frozen. It isn't extrapolated to a complete basis.", "thermal_terms": "An ideal gas at 1 bar, of rigid rotors with PBE0-D3(BJ)'s unscaled harmonic vibrations. The entropy of modes under about 100 cm⁻¹ is damped by Grimme's formula. Only one conformer counts, so entropies and free energies of floppy molecules are rough. All the methods share these terms, and the spin–orbit shift.", "charges_and_bond_orders": "Intrinsic charges and spin populations come from the DFT code's own form of intrinsic atomic orbitals, and bond orders are Wiberg–Mayer indices in similar orbitals.", "spin_orbit_coupling": "Only degenerate radicals' first-order lowering is counted, from their PBE0 orbitals, or for a free atom from the DFT code's built-in PBE atom."}, "check_against_measurements": "This reaction counts as unchecked, as the check had too few cases like it. On 36 measured main-group bond enthalpies (nearly all to H, halogens or alkyls, and none of them to Ga or In), ωB97M-V is off by a mean of 10 kJ/mol (3.1%), and passes the marks that were set beforehand.", "check_of_the_search": "Of 139 random reactions that were searched again, with 2.5 times the effort and other random starts, 0 of 263 species and 2 of 32 saddles came out over 4 kJ/mol lower. The largest fall in a barrier was 41 kJ/mol (13%). The reaction enthalpies moved by a mean of 0.1 kJ/mol (0.04%). That leaves out 1 whose repeat hadn't ended.", "products_less_reactants": {"enthalpy_at_298_K_kJ_per_mol": {"ωB97M-V": 300.2, "PBE0-D3(BJ)": 288.8, "r²SCAN-D4": 284.7, "ωB97M(2)": 312.8, "CCSD(T)": 307.9}, "agreement": "The 5 values agree on its sign. They span 28 kJ/mol, or 9% of ωB97M-V's.", "its_parts_kJ_per_mol": {"ωB97M-V electronic energy": 310.6, "spin–orbit shift": -0.8, "PBE0-D3(BJ) zero-point energy": -11.2, "heating to 298 K": 1.6}, "PBE0-D3(BJ)_entropy_at_298_K_J_per_mol_K": 186, "ωB97M-V_Gibbs_energy_at_1_bar_kJ_per_mol": {"298 K": 245, "500 K": 206, "700 K": 167}, "D3(BJ)_dispersion's_part_of_PBE0's_value_kJ_per_mol": 17.9}, "the_broken_bond_in_PBE0-D3(BJ)": {"ligand": "OtBu", "distances_Å": {"As–O": 1.729}, "bond_order": 0.93, "relaxed_force_constant_N_per_m": 399, "ligand's_intrinsic_charge_e": -0.33, "ligand's_Bader_charge_e": -0.54, "electronic_energy_to_part_the_unrelaxed_fragments_kJ_per_mol": 312, "their_relaxation_afterwards_kJ_per_mol": {"the rest": -4, "the ligand": -10}}, "ceilings_on_the_rate": {"method": "A rough ceiling, as no path was searched: the equilibrium constant, times the rate at which the two products would rejoin if every collision of hard spheres 5 Å across did so, and at most kT/h. A barrier to rejoining, a change of spin or the need to line up makes the real rate lower, perhaps by powers of ten. It's the forward rate alone, in the high-pressure limit, so a small molecule at a reactor's pressure can be far slower, and a surface far faster. The rates aren't checked against measurements, and an error of 10 kJ/mol changes one 8-fold at 300 °C. The methods share their entropies, whose error can be tenfold too, and isn't in the spread.", "200 °C": {"log10_of_the_rate_per_s": {"ωB97M-V": -13.5, "PBE0-D3(BJ)": -12.3, "r²SCAN-D4": -11.8, "ωB97M(2)": -14.9, "CCSD(T)": -14.4}, "spread_across_methods_in_powers_of_ten": 3.1, "in_ωB97M-V": {"set_by": "the products' parting", "ΔH_kJ_per_mol": 299, "log10_of_the_prefactor_of_exp(−ΔH/RT)_per_s": 19.4}}, "300 °C": {"log10_of_the_rate_per_s": {"ωB97M-V": -7.7, "PBE0-D3(BJ)": -6.7, "r²SCAN-D4": -6.3, "ωB97M(2)": -8.9, "CCSD(T)": -8.4}, "spread_across_methods_in_powers_of_ten": 2.6, "in_ωB97M-V": {"set_by": "the products' parting", "ΔH_kJ_per_mol": 297, "log10_of_the_prefactor_of_exp(−ΔH/RT)_per_s": 19.4}}, "400 °C": {"log10_of_the_rate_per_s": {"ωB97M-V": -3.7, "PBE0-D3(BJ)": -2.8, "r²SCAN-D4": -2.5, "ωB97M(2)": -4.7, "CCSD(T)": -4.3}, "spread_across_methods_in_powers_of_ten": 2.2, "in_ωB97M-V": {"set_by": "the products' parting", "ΔH_kJ_per_mol": 296, "log10_of_the_prefactor_of_exp(−ΔH/RT)_per_s": 19.3}}}, "species": [{"species": "AsCl2(OtBu)", "name": "(tert-butoxy)dichloroarsine", "formula": "C4H9AsCl2O", "spin": "singlet", "starts_relaxed": {"by the learned potential": 32, "by DFT, until clearly higher": 3}, "in_PBE0-D3(BJ)": {"bonds_to_the_centre": [{"ligand": "Cl", "count": 2, "distances_Å": {"As–Cl": 2.205}, "bond_order": 0.85, "relaxed_force_constant_N_per_m": 194, "ligand's_intrinsic_charge_e": -0.33}, {"ligand": "OtBu", "count": 1, "distances_Å": {"As–O": 1.729}, "bond_order": 0.93, "relaxed_force_constant_N_per_m": 399, "ligand's_intrinsic_charge_e": -0.33}], "angles_degrees": {"Cl–As–Cl": [98], "Cl–As–O": [103, 104]}, "centre's_charge_e": {"intrinsic": 0.98, "Bader": 1.56}, "dipole_moment_D": 2.25, "highest_filled_level_eV": -8.2, "orbital_gap_eV": 6.94, "zero_point_energy_kJ_per_mol": 338.3, "entropy_at_298_K_J_per_mol_K": 437, "strongest_harmonic_infrared_bands_[cm⁻¹,km/mol]": [[364, 91], [388, 53], [964, 273], [1197, 112], [3144, 53]], "atoms_Å": "As 0.000 0.000 0.000; Cl 1.407 -0.775 -1.510; Cl 1.443 0.264 1.642; C 0.361 2.501 -2.644; C 0.439 2.699 -1.141; C 1.875 2.737 -0.658; C -0.303 3.954 -0.720; O -0.314 1.621 -0.513; H 0.822 3.350 -3.153; H 0.881 1.594 -2.947; H -0.680 2.432 -2.963; H 2.409 1.822 -0.912; H 1.923 2.883 0.420; H 2.386 3.571 -1.142; H 0.162 4.831 -1.173; H -1.344 3.908 -1.041; H -0.277 4.067 0.364"}}, {"species": "AsCl2", "name": "arsenic dichloride", "formula": "AsCl2", "spin": "doublet", "⟨S²⟩_in_ωB97M-V": 0.753, "starts_relaxed": {"by the learned potential": 8, "by DFT, until clearly higher": 3}, "in_PBE0-D3(BJ)": {"bonds_to_the_centre": [{"ligand": "Cl", "count": 2, "distances_Å": {"As–Cl": 2.158}, "bond_order": 1.02, "relaxed_force_constant_N_per_m": 240, "ligand's_intrinsic_charge_e": -0.25}], "angles_degrees": {"Cl–As–Cl": [101]}, "centre's_charge_e": {"intrinsic": 0.51, "Bader": 0.94}, "centre's_intrinsic_spin_population": 0.87, "dipole_moment_D": 1.55, "highest_filled_level_eV": -6.62, "orbital_gap_eV": 3.27, "zero_point_energy_kJ_per_mol": 5.9, "entropy_at_298_K_J_per_mol_K": 300, "strongest_harmonic_infrared_bands_[cm⁻¹,km/mol]": [[161, 1], [402, 94], [425, 27]], "atoms_Å": "As 0.000 0.000 0.000; Cl -0.636 -0.340 2.035; Cl 1.791 -1.202 -0.069"}}, {"species": "OtBu", "name": "tert-butoxyl radical", "formula": "C4H9O", "smiles": "CC(C)(C)[O]", "spin": "doublet", "⟨S²⟩_in_ωB97M-V": 0.754}], "run_times": ["search over shapes, conformers and spins, with the learned potential OrbMol-v2, 3 runs (3 to 17 atoms): 11 to 82 s each on 4 vCPUs (AMD EPYC, Intel Xeon).", "PBE0-D3(BJ) relaxations and vibrations, in the DFT code (17 atoms): 225 s on 8 vCPUs (AMD EPYC).", "single points in four functionals, with PBE0's charges and bond orders, in the DFT code (17 atoms): 117 s on 8 vCPUs (AMD EPYC).", "PBE0-D3(BJ) relaxations and vibrations, in the DFT code, 2 runs (3 to 14 atoms): 50 to 106 s each on 4 vCPUs (AMD EPYC).", "single points in four functionals, with PBE0's charges and bond orders, in the DFT code, 2 runs (3 to 14 atoms): 32 to 85 s each on 4 vCPUs (AMD EPYC).", "CCSD(T) in a triple-zeta basis, and MP2 in a quadruple-zeta one, in the DFT code, 2 runs (14 to 17 atoms): 158 to 598 s each on 16 vCPUs (AMD EPYC, Intel Xeon).", "CCSD(T) in a triple-zeta basis, and MP2 in a quadruple-zeta one, in the DFT code (3 atoms): 23 s on 4 vCPUs (AMD EPYC).", "PBE0-D3(BJ) single points of the two unrelaxed fragments, in the DFT code (14 atoms): 14 s on 4 vCPUs (AMD EPYC)."]}